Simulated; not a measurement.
{"material": "amorphous SiO₂/largely crystalline HfO₂ with an oxide layer of Al, at 10.9×10¹⁴ cations/cm²", "family": "thinner and thicker dipole layers between amorphous silica and largely crystalline hafnia", "design": {"dopant": "Al", "codopant": null, "share": 50, "cations": 12}, "added_cations_1e14_per_cm2": {"Al": 10.88}, "method": "Learned potentials made this structure. NEP89 quenched the two films, and PET-MAD relaxed them, and then, with every mass set to 25 u, melted the middle of the stack at 5000 K, held it at 3200 K for 4.5 ps, cooled it to 1400 K in 9 ps and then to 100 K, and relaxed it. r²SCAN at 500 eV (PAW, Γ point, dipole correction) then relaxed it for up to 12 steps, towards 0.12 eV/Å. Atoms tagged 0 stayed where the potentials put them, and those tagged 2 moved as one body. The undoped stacks' and crystalline oxides' values were calculated beforehand in the DFT code, with the same PAW files. A threshold shift is the vacuum step of a blank, which is the same stack with a layer of HfO₂, less this stack's. The blank's layer has as many cations as this one. What HSE06 adds to the blank is taken from a blank with eight. No cell was tested for whether bonds still join the silica to the hafnia.", "check_against_measurements": "At this dose the method failed its check. With La, Al and Y, mean shifts from the blank were 0.37 V off, where predicting no shift gives 0.29, though the three came out in the measured order. From the stack with no layer, which wasn't the check's zero, they were 0.20 V off. The measured values were interpolated or scaled from other doses, and the other elements and quantities are unchecked at this one. Measured with Al alone, in other stacks: +40 mV for each 10¹⁴/cm² (Suarez-Segovia et al., IEEE Electron Device Letters), and +0.12 V for 0.56 nm of its oxide (Zheng et al., IEEE Transactions on Electron Devices, 2022).", "limits": "There is no silicon channel, gate metal or fixed charge, and the layer was put at the interface by hand. The potentials have no explicit long-range electrostatics. PET-MAD's energies favour large dipoles more than r²SCAN's do, so it probably exaggerates differences between layers. The slab's free faces can set its gap. The melt's height is fixed by an assumed volume for each oxide, which the added thickness mostly repeats.", "note": "This is one small glass. Its step scatters from glass to glass by 0.6 to 1.2 V, depending on the layer, so only the mean of many is a prediction. A state's shares are as the DFT code divides it among the atoms, and another division would give other shares.", "zero_of_the_shifts": "The blank only adds HfO₂ to HfO₂, which should shift nothing, yet its vacuum step lies 0.41 ± 0.05 V from that of the stack with no layer, for an unknown cause. So the zero of these shifts is unsure by about that much, and those from the blank were mostly more negative than the measured ones.", "threshold_shift_of_all_cells_V": {"mean": 0.295, "standard_error": 0.088, "cells": 125, "mean_from_the_stack_with_no_layer": 0.718}, "r2SCAN": {"vacuum_step_hafnia_less_silica_eV": -3.145, "slab_gap_eV": 3.483, "highest_filled_state_shares": {"Si": 0.03, "O": 0.96, "Hf": 0.0, "Al": 0.0}, "lowest_empty_state_shares": {"Si": 0.0, "O": 0.39, "Hf": 0.61, "Al": 0.0}, "threshold_shift_V": 1.63, "largest_force_left_eV_per_angstrom": 0.087, "dopants": {"Al": {"effective_coordination_number": 4.02, "oxygen_bond_angstrom": 1.777, "share_of_its_oxygens_on_Si": 0.59, "share_of_its_oxygens_on_Hf": 0.35}}, "Si_O_Si_bridges": 37, "oxygens_on_one_Si": 22, "O_O_bonds": 0}, "structure_from_the_learned_potentials": {"cell_angstrom": [10.5, 10.5, 30.0], "elements": "Si Si O O O Si O Si Si O O Si O O Si O O O O O O Si O O Si Si Si Si O O O Si O O O O Si O Si O O O O O Si O O O Si O O Si O Si O O Si O O O Si O Si O O O O O Si O Si O Hf O Hf O O O O O O O O O Hf Hf Hf Hf O O O O O O O Hf Hf Hf O O O O O Hf Hf O O O O Hf O Hf O O O Hf O Hf Hf O Hf O O Hf O O O O Hf Hf Hf O Hf O O O O O Hf O Hf O O O Al O O Al Al O O Al O Al O O Al O Al O Al O O O Al O O O Al Al Al O O O", "tags": "110100111011100001001011010000100110001000000011011111000101111100111011111111111121212121222112112221222221222212122122121212212121112121111222111111111111111111111111111111", "positions_angstrom": [[9.181, 6.203, 12.11], [5.728, 7.543, 9.733], [6.332, 1.3, 5.439], [6.039, 3.712, 13.298], [5.314, 8.679, 8.647], [4.929, 1.329, 6.293], [4.708, 9.346, 12.864], [7.912, 10.398, 13.306], [4.403, 2.541, 17.039], [9.841, 3.925, 7.166], [8.286, 4.936, 11.633], [8.086, 3.566, 10.773], [2.333, 5.467, 10.403], [1.359, 10.039, 5.686], [8.41, 9.022, 7.634], [3.289, 8.158, 5.866], [5.456, 6.79, 6.663], [0.216, 6.173, 11.85], [3.045, 9.826, 7.879], [9.927, 9.384, 7.204], [4.544, 6.568, 10.235], [8.284, 3.799, 7.628], [0.922, 1.07, 11.104], [2.076, 2.486, 14.035], [10.483, 0.13, 6.331], [0.909, 10.092, 11.744], [7.74, 1.018, 6.214], [6.879, 6.454, 7.357], [4.402, 2.863, 6.373], [0.426, 1.409, 7.201], [9.304, 2.563, 11.098], [3.821, 6.833, 6.645], [3.861, 0.31, 5.603], [4.557, 1.687, 12.342], [8.952, 6.287, 13.777], [8.003, 7.577, 7.028], [0.567, 2.962, 7.593], [3.082, 6.84, 8.124], [0.382, 2.542, 10.763], [7.867, 2.301, 7.2], [8.279, 9.181, 9.226], [9.19, 0.723, 5.46], [6.716, 6.516, 8.976], [3.444, 5.372, 6.019], [4.472, 10.071, 8.652], [1.948, 3.514, 7.018], [7.631, 2.624, 18.708], [4.336, 0.075, 10.119], [2.856, 9.693, 6.249], [0.06, 9.174, 10.695], [6.9, 1.15, 13.266], [3.438, 5.797, 9.331], [6.264, 8.24, 11.04], [3.742, 5.507, 17.378], [8.104, 3.951, 9.22], [0.556, 2.949, 9.211], [3.469, 4.04, 6.968], [0.439, 9.819, 13.246], [7.447, 10.14, 6.996], [8.422, 10.158, 11.772], [6.019, 2.299, 12.501], [2.742, 10.159, 14.623], [6.038, 4.991, 14.245], [6.347, 6.54, 13.571], [3.98, 4.497, 8.474], [5.157, 0.792, 7.827], [2.505, 9.757, 11.92], [6.737, 2.749, 11.11], [1.181, 3.649, 13.448], [7.414, 4.981, 6.932], [8.932, 8.998, 10.735], [8.63, 7.552, 11.417], [7.399, 6.425, 20.486], [0.334, 7.826, 18.703], [7.302, 1.617, 20.367], [3.584, 3.94, 17.02], [9.311, 2.492, 20.761], [7.389, 7.678, 18.78], [9.24, 0.027, 17.456], [2.796, 7.174, 12.95], [5.712, 5.483, 20.281], [0.394, 5.248, 18.83], [2.26, 9.561, 24.552], [5.5, 0.372, 20.355], [2.258, 2.877, 23.026], [9.371, 3.918, 18.886], [5.757, 8.126, 23.032], [9.18, 9.215, 18.824], [4.008, 6.722, 22.546], [5.77, 2.794, 20.972], [9.26, 9.557, 24.557], [7.508, 9.244, 22.739], [2.257, 1.5, 24.499], [7.656, 7.454, 16.147], [3.183, 5.829, 18.881], [4.01, 0.211, 24.124], [2.052, 9.106, 19.355], [0.749, 6.934, 16.839], [2.258, 6.751, 24.502], [0.508, 9.244, 22.736], [0.511, 6.723, 22.545], [7.235, 8.883, 13.648], [0.508, 3.994, 22.734], [5.758, 2.877, 23.027], [7.509, 0.21, 24.125], [2.256, 4.309, 24.553], [7.507, 6.724, 22.546], [2.063, 7.59, 20.809], [4.007, 1.473, 22.543], [7.509, 5.46, 24.125], [0.511, 1.472, 22.541], [9.259, 2.876, 23.026], [9.224, 7.816, 20.804], [5.76, 4.305, 24.556], [7.771, 10.199, 19.796], [4.008, 5.461, 24.127], [7.51, 1.472, 22.542], [5.9, 9.28, 19.267], [0.509, 5.46, 24.124], [9.259, 6.747, 24.499], [0.692, 1.532, 20.349], [4.009, 3.995, 22.738], [0.639, 0.886, 15.836], [9.259, 8.126, 23.03], [2.373, 9.043, 17.413], [4.012, 9.247, 22.735], [9.258, 1.496, 24.495], [9.035, 5.206, 20.522], [2.26, 8.127, 23.029], [4.03, 1.807, 20.416], [0.509, 0.211, 24.122], [4.401, 2.121, 18.578], [4.153, 6.693, 20.396], [0.186, 10.128, 19.84], [5.758, 9.555, 24.561], [2.535, 0.387, 20.078], [9.259, 4.307, 24.554], [2.226, 2.784, 20.895], [3.87, 9.496, 16.256], [2.591, 6.171, 16.315], [0.218, 6.503, 20.38], [5.76, 1.495, 24.494], [7.509, 3.995, 22.736], [5.756, 6.746, 24.502], [3.211, 6.246, 14.523], [8.856, 0.069, 14.572], [3.592, 1.319, 16.28], [1.883, 5.943, 11.998], [5.924, 8.119, 12.69], [9.034, 3.076, 16.628], [4.021, 8.471, 19.425], [9.95, 1.563, 16.974], [1.129, 3.525, 11.814], [4.082, 0.134, 11.764], [7.332, 4.719, 15.297], [2.043, 5.045, 13.614], [7.326, 3.487, 17.014], [5.874, 2.751, 16.47], [6.94, 6.525, 17.371], [0.184, 2.277, 18.519], [2.226, 1.247, 15.14], [0.217, 8.39, 15.699], [5.214, 6.186, 17.33], [7.746, 5.039, 17.993], [7.746, 7.386, 14.48], [4.579, 5.215, 14.807], [3.872, 7.965, 14.994], [10.195, 3.761, 14.04], [10.444, 9.944, 14.912], [9.18, 4.775, 14.995], [3.091, 8.844, 13.449], [5.895, 7.933, 20.941], [5.486, 9.641, 17.385], [10.054, 5.624, 16.219]]}, "structure_after_r2SCAN": {"cell_angstrom": [10.5, 10.5, 30.0], "elements": "Si Si O O O Si O Si Si O O Si O O Si O O O O O O Si O O Si Si Si Si O O O Si O O O O Si O Si O O O O O Si O O O Si O O Si O Si O O Si O O O Si O Si O O O O O Si O Si O Hf O Hf O O O O O O O O O Hf Hf Hf Hf O O O O O O O Hf Hf Hf O O O O O Hf Hf O O O O Hf O Hf O O O Hf O Hf Hf O Hf O O Hf O O O O Hf Hf Hf O Hf O O O O O Hf O Hf O O O Al O O Al Al O O Al O Al O O Al O Al O Al O O O Al O O O Al Al Al O O O", "tags": "110100111011100001001011010000100110001000000011011111000101111100111011111111111121212121222112112221222221222212122122121212212121112121111222111111111111111111111111111111", "positions_angstrom": [[9.01, 6.197, 12.122], [5.692, 7.523, 9.718], [6.332, 1.3, 5.439], [5.754, 3.746, 13.196], [5.314, 8.679, 8.647], [4.929, 1.329, 6.293], [4.518, 9.335, 12.878], [7.648, 10.422, 13.27], [3.92, 2.488, 17.066], [9.841, 3.925, 7.166], [8.137, 4.913, 11.65], [7.983, 3.549, 10.757], [2.26, 5.482, 10.381], [1.359, 10.039, 5.686], [8.41, 9.022, 7.634], [3.289, 8.158, 5.866], [5.456, 6.79, 6.663], [0.049, 6.142, 11.903], [3.045, 9.826, 7.879], [9.927, 9.384, 7.204], [4.523, 6.529, 10.237], [8.284, 3.799, 7.628], [0.875, 1.103, 11.039], [1.746, 2.467, 14.115], [10.483, 0.13, 6.331], [0.762, 10.167, 11.737], [7.74, 1.018, 6.214], [6.879, 6.454, 7.357], [4.402, 2.863, 6.373], [0.426, 1.409, 7.201], [9.201, 2.539, 11.084], [3.821, 6.833, 6.645], [3.861, 0.31, 5.603], [4.321, 1.72, 12.254], [8.7, 6.302, 13.792], [8.003, 7.577, 7.028], [0.567, 2.962, 7.593], [3.082, 6.84, 8.124], [0.281, 2.56, 10.738], [7.867, 2.301, 7.2], [8.279, 9.181, 9.226], [9.19, 0.723, 5.46], [6.716, 6.516, 8.976], [3.444, 5.372, 6.019], [4.472, 10.071, 8.652], [1.948, 3.514, 7.018], [6.994, 2.466, 18.752], [4.279, 0.028, 10.133], [2.856, 9.693, 6.249], [-0.071, 9.19, 10.754], [6.631, 1.162, 13.191], [3.404, 5.785, 9.325], [6.174, 8.246, 11.04], [3.257, 5.438, 17.324], [8.104, 3.951, 9.22], [0.556, 2.949, 9.211], [3.469, 4.04, 6.968], [0.19, 10.076, 13.218], [7.447, 10.14, 6.996], [8.224, 10.16, 11.768], [5.787, 2.329, 12.403], [2.419, 10.109, 14.628], [5.778, 4.988, 14.185], [6.116, 6.549, 13.565], [3.98, 4.497, 8.474], [5.157, 0.792, 7.827], [2.33, 9.755, 11.952], [6.608, 2.759, 11.064], [0.926, 3.66, 13.476], [7.414, 4.981, 6.932], [8.808, 9.005, 10.758], [8.507, 7.561, 11.441], [6.754, 6.207, 20.49], [-0.271, 7.52, 18.649], [6.662, 1.432, 20.364], [3.103, 3.881, 16.925], [8.674, 2.249, 20.8], [6.807, 7.492, 18.799], [8.818, -0.263, 17.484], [2.604, 7.153, 12.922], [5.054, 5.281, 20.29], [-0.063, 4.774, 19.205], [1.587, 9.304, 24.577], [4.854, 0.192, 20.312], [1.585, 2.62, 23.051], [8.81, 3.639, 18.95], [5.085, 7.868, 23.057], [8.577, 8.958, 18.874], [3.335, 6.465, 22.571], [5.116, 2.574, 21.019], [8.587, 9.3, 24.582], [6.835, 8.987, 22.764], [1.585, 1.243, 24.524], [7.264, 7.345, 16.177], [2.596, 5.75, 18.789], [3.337, -0.046, 24.149], [1.437, 8.865, 19.347], [0.36, 7.003, 16.694], [1.586, 6.494, 24.526], [-0.164, 8.987, 22.761], [-0.162, 6.466, 22.57], [7.026, 8.885, 13.644], [-0.165, 3.737, 22.758], [5.086, 2.62, 23.051], [6.837, -0.047, 24.15], [1.583, 4.052, 24.578], [6.834, 6.467, 22.571], [1.429, 7.377, 20.838], [3.334, 1.216, 22.567], [6.836, 5.203, 24.15], [-0.162, 1.215, 22.566], [8.586, 2.619, 23.051], [8.56, 7.594, 20.832], [5.087, 4.048, 24.58], [7.167, 10.032, 19.764], [3.335, 5.204, 24.152], [6.837, 1.215, 22.567], [5.308, 9.078, 19.299], [-0.164, 5.203, 24.149], [8.586, 6.49, 24.524], [0.07, 1.23, 20.394], [3.336, 3.738, 22.763], [0.266, 0.765, 15.901], [8.586, 7.869, 23.055], [1.77, 8.791, 17.383], [3.339, 8.99, 22.76], [8.586, 1.239, 24.52], [8.347, 5.0, 20.526], [1.587, 7.87, 23.054], [3.389, 1.618, 20.4], [-0.163, -0.046, 24.147], [3.842, 2.167, 18.634], [3.515, 6.504, 20.394], [-0.411, 9.811, 19.944], [5.085, 9.298, 24.585], [1.924, 0.192, 19.937], [8.586, 4.05, 24.578], [1.572, 2.506, 20.952], [3.347, 9.408, 16.328], [2.196, 6.146, 16.219], [-0.412, 6.248, 20.418], [5.087, 1.238, 24.518], [6.836, 3.738, 22.761], [5.083, 6.489, 24.526], [2.951, 6.223, 14.494], [8.53, 0.141, 14.58], [3.121, 1.215, 16.38], [1.72, 5.89, 11.962], [5.733, 8.114, 12.655], [8.567, 2.832, 16.774], [3.404, 8.3, 19.444], [9.474, 1.309, 17.014], [0.954, 3.55, 11.84], [3.906, 0.123, 11.745], [7.046, 4.625, 15.248], [1.831, 5.027, 13.617], [6.873, 3.357, 16.974], [5.391, 2.661, 16.471], [6.475, 6.376, 17.341], [-0.39, 1.967, 18.603], [1.827, 1.178, 15.16], [-0.241, 8.314, 15.443], [4.736, 6.103, 17.369], [7.248, 4.879, 17.962], [7.494, 7.407, 14.512], [4.341, 5.225, 14.801], [3.56, 7.952, 15.027], [9.935, 3.806, 14.061], [10.094, 9.948, 14.824], [8.882, 4.832, 14.95], [2.91, 8.821, 13.443], [5.241, 7.717, 20.963], [4.95, 9.538, 17.444], [9.696, 5.558, 16.303]]}, "run_times": ["melt and quench of 2 cells with the learned potential PET-MAD, 64 runs (174 atoms): 3,056 to 6,190 s each on 4 vCPUs (AMD EPYC).", "r²SCAN relaxation, 128 runs (174 atoms): 103 to 1,002 s each on 16 vCPUs (AMD EPYC, Intel Xeon).", "HSE06 single point, 4 runs (174 atoms): 357 to 930 s each on 16 vCPUs (AMD EPYC, Intel Xeon)."]}